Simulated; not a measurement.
{"step": "CH2CHCH* + O* → CH2CHC* + OH*", "face": "Ru(0001)", "about": "Part of a network of reactions for the thermal atomic layer deposition of Ru on itself. The slab was cut from the crystal at rev-vdW-DF2's lattice (a = 2.711, c = 4.276 Å), and is 6.4 Å thick, with its lowest 50% of atoms held. In rev-vdW-DF2's tests of this slab with Cl, CO and an adatom, a finer k-mesh than the energies' moved an energy of adsorption by up to 0.01 eV (0.5%), a wider cell (where the site was the same) by 0.01 eV (0.6%), and more held layers by 0.07 eV (3.3%), where the percentages are of those energies' mean size.", "method": "Plane-wave PAW DFT in our DFT code. rev-vdW-DF2 made the structures and vibrations, from starts that learned potentials proposed, and r²SCAN+rVV10, optB88-vdW and RPBE are single points on those structures. optB88-vdW is close kin to rev-vdW-DF2, so their agreement shows little, and RPBE has no dispersion, so it binds large fragments too weakly. A star marks what is adsorbed. Each fragment is alone in its cell on a clean face, where a film that grows is crowded and rough. Energies are electronic, with no zero-point energy unless they say so. The slab is Ru64, with its lowest 32 atoms held, in a cell of 1.02 nm² by 22.5 Å, with a dipole correction. Its k-mesh is 2×2 shifted for structures and 3×3 shifted for energies, which are extrapolated from a Gaussian smearing of 0.2 eV. Each energy had a search for lower electronic states. rev-vdW-DF2's also tested for a magnet, and the other methods have spin only where it found one. Wavenumbers are with the slab held still, so by the reduced mass the stretch of a bond to one of its atoms is too low, by up to about half where that atom is much the lighter. Reactants and products are each at their lowest found, and apart, from runs that aren't among those timed here. Atoms count as bonded within 1.22 times the sum of their covalent radii plus 0.1 Å, and hollows of different stacking aren't told apart.", "search": "The learned potential PET-MAD began 18 scans and 40 guesses with the bonds half made, and refined the lowest, which it also tried at 24 other places. Another learned potential climbed from 32 copies of the lowest tops. DFT tried 2 of the lowest paths, and a lower one may exist. Moves between sites and conformers are taken to be faster than the step. One calculator jumped between all these structures, which is the likely cause of any warning on its trajectory's energy.", "known_errors": ["Against 15 barriers of small molecules on Ru, Rh, Ir and NiAl, derived from measurements (three are those of functionals that match molecular beams, one of them RPBE), the mean absolute error was 0.41 eV (46% of the mean size) in rev-vdW-DF2, 0.50 (55%) in r²SCAN+rVV10, 0.35 (39%) in optB88-vdW and 0.16 (18%) in RPBE. On average rev-vdW-DF2 put the 7 from the gas 0.56 eV (77%) too low, the 5 splittings on the surface 0.29 eV (31%) too low and the 3 recombinations 0.28 eV (22%) too high. In rev-vdW-DF2, 29 differences between them of over 0.2 eV (0.87 on average) were 58% off, and 86% had the right sign. So rev-vdW-DF2 missed our pass mark (0.2 eV and 25%, with differences under 50% off and 85% right in sign). RPBE met it. Trends between faces are barely tested. No measured case had a halogen, a precursor or a large ligand, or was on Mo or a silicide.", "A random 162 steps were searched again on PET-MAD alone, about three times as hard and from another seed. In rev-vdW-DF2 its top was over 0.1 eV lower (about 14% of a typical barrier) in 24, and that much higher in 11. Only 10 of the lower ones were converged saddles that lead to the products, and those were at most 0.5 eV lower.", "As a test of the program alone, VASP made r²SCAN+rVV10 single points on the same structures for 1099 steps of smaller fragments without spin. Its barriers differed from our DFT code's by a mean 0.004 eV (0.6% of their mean size), and by at most 0.03."], "outcome": "The top is a saddle that was converged on DFT's forces, with a negative curvature along its mode. DFT relaxations from its two sides gave the structures before and after it. Those could stop at 0.05 eV/Å, so either may be a shelf and no true minimum.", "top_above_the_reactants_eV": {"rev-vdW-DF2": 1.42, "r²SCAN+rVV10": 1.54, "optB88-vdW": 1.45, "RPBE": 1.4, "range": "0.14 eV, 10% of their mean size (0.12 eV without RPBE)"}, "reaction_energy_eV": {"rev-vdW-DF2": 0.38, "r²SCAN+rVV10": 0.41, "optB88-vdW": 0.37, "RPBE": 0.33, "range": "0.08 eV, 21% of their mean size (0.04 eV without RPBE)", "signs": "agree"}, "rates": {"about": "By transition-state theory, at kT/h over the highest in free energy of the top and the two sides, with no tunnelling, diffusion or count of equivalent paths. Where two fragments meet, a constant is per site, and is to be multiplied by both coverages. The adsorbate's atoms vibrate harmonically on a rigid slab, with imaginary modes and those under 50 cm⁻¹ raised to that, which understates the entropy of what is loosely bound.", "°C": [200, 300, 400], "forward": {"rev-vdW-DF2_zero_point_change_to_the_top_eV": -0.12, "rev-vdW-DF2_prefactor_over_the_top_at_300_°C_per_s": "1.2e+13", "log10_rate_constant_per_s": {"rev-vdW-DF2": [-0.8, 1.7, 3.4], "r²SCAN+rVV10": [-2.1, 0.6, 2.5], "optB88-vdW": [-1.2, 1.4, 3.2], "RPBE": [-0.6, 1.8, 3.6], "range": [1.5, 1.2, 1.1], "range_without_RPBE": [1.3, 1.1, 0.9]}}, "backward": {"rev-vdW-DF2_zero_point_change_to_the_top_eV": -0.14, "rev-vdW-DF2_prefactor_over_the_top_at_300_°C_per_s": "4.4e+12", "log10_rate_constant_per_s": {"rev-vdW-DF2": [3.0, 4.7, 5.9], "r²SCAN+rVV10": [2.1, 3.9, 5.2], "optB88-vdW": [2.5, 4.3, 5.6], "RPBE": [2.7, 4.4, 5.7], "range": [0.9, 0.8, 0.7], "range_without_RPBE": [0.9, 0.8, 0.7]}}}, "in_rev-vdW-DF2": {"apart": {"CH2CHCH*": "C to 3 Ru; C to 1 Ru; C to 2 Ru; H to 1 Ru", "O*": "O to 3 Ru", "CH2CHC*": "C to 3 Ru; C to 1 Ru; C to 2 Ru", "OH*": "O to 3 Ru"}, "along_the_path": {"before": {"eV_against_the_top_on_the_structures_mesh": -1.22, "parting_C1–H2_Å": 1.1, "forming_H2–O8_Å": 2.34, "bonded": "C to 3 Ru (×2); C to 1 Ru; H to 1 Ru; O to 3 Ru"}, "top": {"eV_against_the_top_on_the_structures_mesh": 0.0, "parting_C1–H2_Å": 1.5, "forming_H2–O8_Å": 1.26, "bonded": "C to 3 Ru; H to 1 Ru; C to 1 Ru; C to 2 Ru; O to 3 Ru"}, "after": {"eV_against_the_top_on_the_structures_mesh": -0.93, "parting_C1–H2_Å": 4.2, "forming_H2–O8_Å": 0.97, "bonded": "C to 3 Ru; C to 1 Ru; C to 2 Ru; O to 3 Ru"}}, "at_the_top": {"bonds_to_the_slab_Å": {"C1–Ru(s)": [2.02, 2.13, 2.18], "H2–Ru(s)": [1.96], "C3–Ru(s)": [2.15], "C5–Ru(s)": [2.25, 2.44], "O8–Ru(s)": [2.05, 2.15, 2.17]}, "own_bonds_Å": {"C1–C3": 1.43, "C3–H4": 1.09, "C3–C5": 1.45, "C5–H6": 1.14, "C5–H7": 1.1, "H2–O8": 1.26}, "bader_charge_e": -1.25, "bader_charges_e": {"C1": -0.56, "H2": 0.41, "C3": -0.08, "H4": 0.07, "C5": -0.22, "H6": 0.02, "H7": 0.05, "O8": -0.93}, "work_function_eV": {"clean": 5.3, "with_it": 4.79}, "d_band_centre_of_the_bonded_atoms_when_clean_eV": -1.46, "largest_move_of_a_slab_atom_Å": 0.11, "wavenumbers_cm-1": "1582i 155 206 278 295 320 355 428 452 479 589 718 814 839 967 1023 1091 1153 1282 1333 1373 2532 3002 3047", "structure_Å": "C1 0.00 0.00 1.41; H2 -1.44 -0.09 1.78; C3 1.06 -0.58 2.18; H4 0.90 -1.40 2.88; C5 2.40 -0.07 1.92; H6 2.48 1.07 1.99; H7 3.23 -0.55 2.46; O8 -2.65 -0.02 1.44; Ru(s) -1.31 -1.01 0.05; Ru(s) 1.44 -0.97 0.10; Ru(s) 0.06 1.50 0.06; Ru(s) 2.80 1.41 0.02; Ru(s) -4.02 -0.95 0.06; Ru(s) -2.68 1.48 0.05"}}, "run_times": ["a search for a fragment's poses with the learned potential PET-MAD (71 atoms): 343 s on 16 vCPUs (AMD EPYC).", "a search for a step's saddles with the learned potential PET-MAD (72 atoms): 1,189 s on 16 vCPUs (AMD EPYC).", "rev-vdW-DF2 search for a saddle and its ends in our DFT code, with the learned potential PET-MAD choosing the steps (72 atoms): 1,056 s on 16 vCPUs (Intel Xeon).", "rev-vdW-DF2 relaxation of a slab in our DFT code (64 atoms): 29 s on 16 vCPUs (AMD EPYC).", "rev-vdW-DF2 single point on a slab in our DFT code, with a search for lower electronic states, 3 runs (64 to 72 atoms): 16 to 513 s each on 16 vCPUs (AMD EPYC, Intel Xeon).", "r²SCAN+rVV10 single point on a slab in our DFT code, with a search for lower electronic states, 2 runs (64 to 72 atoms): 124 to 130 s each on 16 vCPUs (AMD EPYC).", "optB88-vdW single point on a slab in our DFT code, with a search for lower electronic states, 2 runs (64 to 72 atoms): 32 to 122 s each on 16 vCPUs (AMD EPYC, Intel Xeon).", "RPBE single point on a slab in our DFT code, with a search for lower electronic states, 2 runs (64 to 72 atoms): 24 to 72 s each on 16 vCPUs (AMD EPYC, Intel Xeon).", "searches for saddles and their ends with a learned potential, and not DFT (72 atoms): 13 s on one shared H100.", "rev-vdW-DF2 force constants of an adsorbate by finite differences in our DFT code, 2 runs (72 atoms): 545 to 829 s each on 16 vCPUs (AMD EPYC, Intel Xeon)."]}